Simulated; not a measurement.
{"formula": "NbRu", "space_group": "P4/mmm", "property": "phonon-limited electrical resistivity", "method": {"name": "An attempt at harmonic phonons and their coupling to the electrons by linear response in r²SCAN, without spin–orbit coupling", "program": "dft", "known_error": "In our tests, several metals that have been made had an imaginary phonon in PBEsol, and of the 48 that didn't, three had one in r²SCAN."}, "notes": ["The remaining notes are on the crystal's structure and ground state.", "A real form can lie above another if it is made at high pressure or temperature. DFT can also misrank two forms, as r²SCAN puts rutile above anatase, and hcp Co above bcc."], "caution": "The crystal's structure or ground state is in some doubt; see the notes after the results.", "structure": {"cell": {"a": 3.051, "c": 3.39}, "sites": [["Nb", "1a", 0, 0, 0], ["Ru", "1d", 0.5, 0.5, 0.5]], "relaxed_in": "r²SCAN", "starting_structure": "a calculated one from the Materials Project"}, "values": {"resistivity_300K_microohm_cm": null}, "ground_state": {"method": "r²SCAN", "program": "dft", "energy_above_hull_meV_per_atom": 80, "magnetic_order": "none"}, "notes_on_the_results": {"notes": ["No value is given. In r²SCAN it has an imaginary harmonic phonon, of 5.7i meV at q = (0, 0, 0.33) in the reciprocal axes of the cell that is given. The crystal may distort, or be held by its atoms' own motion, or the functional may be wrong. In that phonon, Ru has 100% of the atoms' mean square displacement. That displacement is 100% along c. Of the mean square motion between Ru and its nearest neighbours (Nb), 38% is along the bonds and the rest across them. The run stops at the first phonon past about 2.5i meV, so any that it hadn't reached may be more strongly imaginary.", "The remaining notes are on the crystal's structure and ground state.", "The crystal lies 80 meV per atom above another structure of this formula, one built by analogy with a form of Nb₅VRu₆, in space group Immm."]}, "run_times": {"this_property": ["r²SCAN single point (2 atoms, 288 k-points): 4 s on 4 vCPUs (AMD EPYC).", "r²SCAN relaxation, 2 runs (2 atoms, 4 steps): 10 s (2,816 k-points) and 16 s (6,656 k-points) on 4 vCPUs (AMD EPYC).", "r²SCAN DFPT electron–phonon coupling with its ground state, Boltzmann resistivity and Eliashberg equations, stopped early after an imaginary phonon (2 atoms, 1,458 k-points, 54-point q-mesh): 79 s on 16 vCPUs (AMD EPYC).", "Together these used 23 vCPU-minutes."]}}